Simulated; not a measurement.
{"formula": "C11H15N3O5", "space_group": "P-1", "property": "effective masses", "method": {"name": "r²SCAN+rVV10 without spin–orbit coupling or phonons, as the bare bands' conductivity masses, averaged over each edge's carriers at 300 K", "program": "The DFT code and BoltzTraP2 26.3.1"}, "notes": ["A carrier's mass is the harmonic mean over directions.", "The distance to the next band is the least at one k-point, among the states within 0.1 eV of the edge.", "A density-of-states mass gives the effective density of states at 300 K, and can lie under the conductivity mass where a band isn't parabolic.", "Values are capped at 50 mₑ. A heavier mass is only rough, and the interpolation's noise can make it far too light.", "Coordinates of k are in the reciprocal axes of the conventional cell.", "The remaining notes are on the crystal's structure and ground state.", "In a crystal of molecules, the gap in r²SCAN+rVV10 was typically 35 to 45% narrower than by G₀W₀ in our tests."], "caution": "Some of these results are doubtful; see the notes after them.", "structure": {"cell": {"a": 5.014, "b": 7.92, "c": 15.79, "alpha": 78.69, "beta": 82.66, "gamma": 73.64}, "sites": [["C", "2i", 0.0163, 0.4378, 0.2168], ["C", "2i", 0.0576, 0.5801, 0.1398], ["C", "2i", 0.047, 0.1934, 0.6631], ["C", "2i", 0.1067, 0.271, 0.579], ["C", "2i", 0.1554, 0.3796, 0.9252], ["C", "2i", 0.1915, 0.9793, 0.7966], ["C", "2i", 0.256, 0.0597, 0.7052], ["C", "2i", 0.2717, 0.5138, 0.7363], ["C", "2i", 0.304, 0.6311, 0.6502], ["C", "2i", 0.4429, 0.9068, 0.4233], ["C", "2i", 0.484, 0.9929, 0.3393], ["H", "2i", 0.0582, 0.7044, 0.1599], ["H", "2i", 0.0517, 0.6257, 0.4559], ["H", "2i", 0.0477, 0.3111, 0.1945], ["H", "2i", 0.1573, 0.7626, 0.3043], ["H", "2i", 0.1726, 0.4184, 0.2625], ["H", "2i", 0.2124, 0.9249, 0.9597], ["H", "2i", 0.2606, 0.5363, 0.1041], ["H", "2i", 0.2439, 0.9429, 0.4604], ["H", "2i", 0.328, 0.3761, 0.7242], ["H", "2i", 0.3138, 0.0995, 0.3119], ["H", "2i", 0.3545, 0.198, 0.0118], ["H", "2i", 0.3205, 0.7216, 0.9368], ["H", "2i", 0.4309, 0.5195, 0.7762], ["H", "2i", 0.4194, 0.3312, 0.4452], ["H", "2i", 0.4001, 0.0627, 0.1746], ["O", "2i", 0.0487, 0.0205, 0.1737], ["O", "2i", 0.1191, 0.7552, 0.6185], ["O", "2i", 0.2018, 0.216, 0.9702], ["O", "2i", 0.2748, 0.4874, 0.9365], ["O", "2i", 0.4407, 0.4163, 0.3871], ["N", "2i", 0.3577, 0.2231, 0.5369], ["N", "2i", 0.3764, 0.838, 0.9326], ["N", "2i", 0.4125, 0.9099, 0.8445]], "relaxed_in": "r²SCAN+rVV10", "starting_structure": "a measured one from the Crystallography Open Database"}, "values": {"electron_mass_mₑ": 4.5, "electron_masses_by_direction_mₑ": {"along a": 1.6, "at 12° from the normal to the ac plane": 38, "at 2° from the normal to the ab plane": "over 50"}, "electron_density_of_states_mass_mₑ": 4.9, "effective_density_of_conduction_states_at_300_K_per_cm3": 2.7e+20, "conduction_bottom_at": "zone-boundary point k = (0.5, 0.5, 0.5)", "distance_to_the_next_conduction_band_eV": 0.19, "hole_mass_mₑ": "over 50", "hole_masses_by_direction_mₑ": {"at 23° from the normal to the bc plane": 26, "at 7° from [110]": "over 50", "at 6° from the normal to the ab plane": "over 50"}, "hole_density_of_states_mass_mₑ": 22, "effective_density_of_valence_states_at_300_K_per_cm3": 2.6e+21, "valence_top_at": "near k = (0.13, −0.13, 0.2)", "distance_to_the_next_valence_band_eV": 0.0}, "ground_state": {"method": "r²SCAN+rVV10", "program": "dft", "energy_above_hull_meV_per_atom": 186, "magnetic_order": "none"}, "notes_on_the_results": {"notes": ["Electrons, whose edge lies at the zone-boundary point k = (0.5, 0.5, 0.5): 1.56 mₑ along a, 38.4 at 12° from the normal to the ac plane and 190 at 2° from the normal to the ab plane, with a harmonic mean of 4.47. Their density-of-states mass, with all bands and valleys, is 4.93 mₑ. At the edge's own wavevector, the next band lies 0.23 eV higher. Among the states within 0.1 eV of the edge, that vertical distance falls to about 0.19 eV.", "Holes, whose edge lies at a point near k = (0.13, −0.13, 0.2): 25.6 mₑ at 23° from the normal to the bc plane, 150 at 7° from [110] and 370 at 6° from the normal to the ab plane, with a harmonic mean of 62. Their density-of-states mass, with all bands and valleys, is 21.8 mₑ. At the edge's own wavevector, the next band lies 0.03 eV lower. Among the states within 0.1 eV of the edge, that vertical distance falls to zero.", "HSE06 puts the valence top at zone-boundary point k = (0.5, 0.5, 0.5), so the holes' masses may differ from these.", "The remaining notes are on the crystal's structure and ground state.", "Its volume ends 6% smaller than in the measured structure from which it began. The calculation leaves out thermal and zero-point expansion."], "on_the_method": {"known_error": "We have no test on crystals of molecules or on bands as narrow as its electrons' and holes', whose masses depend strongly on the functional, and whose real carriers often hop as small polarons."}}, "run_times": {"this_property": ["r²SCAN+rVV10 single point with band energies, 5 runs (68 atoms, 24 k-points): from 16 s (bands at 163 k-points) to 77 s (bands at 320 k-points) on 16 vCPUs, summing to 3.0 min.", "BoltzTraP2, band interpolation and Boltzmann transport (68 atoms, 9 bands, 174 irreducible k-points): 3 s on 4 vCPUs (AMD EPYC).", "Together these used 47 vCPU-minutes."]}}